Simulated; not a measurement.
{"formula": "Ba2CuScO4", "space_group": "P4/mmm", "property": "band gap", "method": {"name": "HSE06, without phonons or spin–orbit coupling, but for the values that name the coupling", "program": "dft", "known_error": "In our tests on 80 compounds of Cu or Ag, HSE06 missed the measured gap by 0.35 eV on average, and was usually too narrow."}, "values": {"band_gap_eV": 3.45, "gap_type": "indirect", "valence_top_at": "Z", "conduction_bottom_at": "X", "least_direct_gap_eV": 3.53, "least_direct_gap_at": "X", "band_gap_with_spin_orbit_eV": 3.4}, "structure": {"cell": {"a": 4.132, "c": 7.957}, "sites": [["Ba", "2g", 0, 0, 0.2675], ["Cu", "1c", 0.5, 0.5, 0], ["Sc", "1d", 0.5, 0.5, 0.5], ["O", "2e", 0, 0.5, 0.5], ["O", "2h", 0.5, 0.5, 0.2244]], "relaxed_in": "r²SCAN", "starting_structure": "a calculated one from the Materials Project"}, "ground_state": {"method": "r²SCAN", "program": "dft", "energy_above_hull_meV_per_atom": 0, "band_gap_eV": 2.37, "magnetic_order": "none"}, "notes_on_the_results": {"notes": ["The gap with spin–orbit coupling is HSE06's, less the 0.05 eV that the coupling takes from the gap in r²SCAN on this structure."]}, "run_times": {"this_property": ["HSE06 single point (8 atoms, 64 k-points): 8 s on 16 vCPUs (AMD EPYC).", "r²SCAN+SOC single point with band energies (8 atoms, 64 k-points, with a search for the band edges over many further k-points): 10 s on 16 vCPUs (AMD EPYC).", "Together these used 4.8 vCPU-minutes.", "Of these, the runs added for a study of the band edges with spin–orbit coupling (methods run: r²SCAN+SOC) used 2.7 vCPU-minutes.", "A calculation may also rest on runs that weren't added for it."]}}